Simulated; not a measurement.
{"material": "amorphous SiO₂/largely crystalline HfO₂ with an oxide layer of 75% Sr and 25% Li", "family": "dipole layers between amorphous silica and largely crystalline hafnia", "design": {"dopant": "Sr", "codopant": "Li", "share": 25}, "added_cations_1e14_per_cm2": {"Li": 1.81, "Sr": 5.44}, "method": "Learned potentials made this structure. NEP89 quenched the two films, and PET-MAD relaxed them, and then, with every mass set to 25 u, melted the middle of the stack at 5000 K, held it at 3200 K for 4.5 ps, cooled it to 1400 K in 9 ps and then to 100 K, and relaxed it. r²SCAN at 500 eV (PAW, Γ point, dipole correction) then relaxed it for up to 12 steps, towards 0.12 eV/Å. Atoms tagged 0 stayed where the potentials put them, and those tagged 2 moved as one body. The undoped stacks' and crystalline oxides' values were calculated beforehand in the DFT code, with the same PAW files. A threshold shift is the vacuum step of a blank, which is the same stack with a layer of HfO₂, less this stack's.", "check_against_measurements": "This method missed its check: for six elements, differences between mean shifts were 0.32 V off, where 0.25 was allowed and predicting no change gives 0.44. That supports a large change's direction, and not its size. The other quantities are unchecked. No measured shift was compared for Li. Measured with Sr alone, in other stacks: the most negative of five caps of unknown dose (Kirsch et al., Applied Physics Letters, 2008), whose shifts were 0.25 to 0.6 V in size (Sivasubramani et al., VLSI Symposium 2007).", "limits": "There is no silicon channel, gate metal or fixed charge, and the layer was put at the interface by hand. The potentials have no explicit long-range electrostatics. PET-MAD's energies favour large dipoles more than r²SCAN's do, so it probably exaggerates differences between layers. The slab's free faces can set its gap. The melt's height is fixed by an assumed volume for each oxide, which the added thickness mostly repeats.", "note": "This is one small glass. Its step scatters from glass to glass by 0.6 to 1.2 V, depending on the layer, so only the mean of many is a prediction. A state's shares are as the DFT code divides it among the atoms, and another division would give other shares.", "zero_of_the_shifts": "The blank only adds HfO₂ to HfO₂, which should shift nothing, yet its vacuum step lies 0.26 ± 0.05 V from that of the stack with no layer, for an unknown cause. So the zero of these shifts is unsure by about that much, and those from the blank were mostly more negative than the measured ones.", "threshold_shift_of_all_cells_V": {"mean": -1.219, "standard_error": 0.075, "cells": 128, "mean_from_the_stack_with_no_layer": -0.954}, "r2SCAN": {"vacuum_step_hafnia_less_silica_eV": 0.805, "slab_gap_eV": 3.234, "highest_filled_state_shares": {"Si": 0.0, "O": 0.94, "Hf": 0.04, "Sr": 0.02, "Li": 0.0}, "lowest_empty_state_shares": {"Si": 0.34, "O": 0.62, "Hf": 0.0, "Sr": 0.01, "Li": 0.03}, "threshold_shift_V": -1.426, "largest_force_left_eV_per_angstrom": 0.092, "dopants": {"Li": {"effective_coordination_number": 2.93, "oxygen_bond_angstrom": 1.945, "share_of_its_oxygens_on_Si": 1.0, "share_of_its_oxygens_on_Hf": 0.0}, "Sr": {"effective_coordination_number": 4.61, "oxygen_bond_angstrom": 2.477, "share_of_its_oxygens_on_Si": 0.42, "share_of_its_oxygens_on_Hf": 0.68}}, "Si_O_Si_bridges": 45, "oxygens_on_one_Si": 7, "O_O_bonds": 0}, "structure_from_the_learned_potentials": {"cell_angstrom": [10.5, 10.5, 29.0], "elements": "Si O O Si Si O O O O Si O O O Si O Si O Si O O O O Si O Si Si Si Si O O Si O O O Si Si Si Si O O O O Si O O O Si O O O O O O O O Si O O O O O O O O O Si O Si O Si O Si O O O Hf O O Hf O Hf Hf Hf O O Hf Hf O Hf O O O Hf O Hf O O O O O Hf Hf O O Hf O Hf O O O O O O Hf Hf O O Hf O O O O O Hf O Hf O O O Hf O Hf O O O Hf Hf O O Hf O O O O O Sr Sr Sr O Li O O Li Sr O Sr O Sr O", "tags": "011110101110101011011100011100110011010010000101001111111101111000100001212211212121211222211211112122212211112111122122121122222212211212112121111111111111111", "positions_angstrom": [[6.169, 8.598, 8.579], [10.158, 1.302, 12.323], [9.888, 3.194, 9.788], [8.841, 0.573, 11.624], [7.1, 2.15, 13.435], [3.147, 6.063, 6.82], [1.582, 4.007, 11.135], [7.966, 6.501, 6.077], [5.566, 8.201, 10.057], [8.285, 8.026, 12.412], [6.439, 1.463, 14.662], [3.481, 0.656, 8.24], [7.491, 1.386, 11.993], [1.668, 5.991, 7.51], [6.661, 8.082, 12.625], [1.436, 3.488, 6.211], [2.658, 1.625, 11.09], [10.052, 2.717, 13.269], [7.749, 8.847, 8.771], [3.971, 4.071, 14.149], [4.982, 1.225, 10.27], [1.672, 7.539, 11.453], [9.06, 3.06, 6.557], [9.16, 4.525, 7.201], [2.323, 1.757, 8.428], [0.024, 4.269, 10.851], [4.597, 3.301, 12.918], [0.873, 7.112, 10.16], [2.502, 4.258, 5.198], [5.231, 5.897, 5.42], [8.874, 7.902, 9.469], [9.823, 3.989, 12.272], [0.892, 1.212, 8.949], [1.892, 6.64, 8.99], [5.41, 8.486, 11.676], [4.346, 4.99, 15.538], [6.396, 6.218, 6.564], [3.98, 0.63, 11.655], [6.425, 4.864, 7.501], [9.197, 1.808, 7.59], [6.225, 3.373, 12.761], [5.918, 7.503, 7.42], [6.14, 3.351, 6.924], [2.119, 2.193, 6.875], [5.834, 2.175, 7.994], [2.983, 3.09, 9.106], [3.899, 4.96, 5.848], [5.192, 10.05, 11.981], [10.445, 3.09, 5.616], [4.702, 3.563, 6.175], [2.725, 9.945, 11.854], [4.235, 1.693, 12.948], [10.437, 5.811, 10.469], [0.648, 2.78, 14.37], [4.11, 7.71, 12.248], [2.865, 3.187, 10.7], [4.138, 3.839, 11.442], [9.052, 0.688, 10.018], [7.493, 2.953, 6.042], [2.863, 5.168, 16.277], [8.353, 7.375, 10.907], [10.419, 8.404, 9.77], [8.569, 2.628, 13.936], [9.209, 6.753, 8.408], [0.376, 6.528, 6.59], [5.028, 0.92, 8.658], [8.84, 9.586, 12.158], [9.854, 1.72, 9.073], [5.696, 10.062, 8.158], [9.309, 6.097, 6.96], [1.32, 4.409, 7.571], [2.634, 8.376, 12.443], [7.388, 10.095, 21.984], [7.489, 8.548, 18.064], [2.134, 2.36, 23.75], [5.638, 3.731, 22.274], [2.092, 6.189, 19.885], [0.432, 8.719, 18.061], [3.89, 6.315, 23.377], [2.089, 8.738, 20.137], [2.138, 3.73, 22.277], [5.657, 9.867, 18.295], [9.137, 8.982, 22.277], [5.646, 0.844, 19.968], [5.64, 5.17, 23.801], [7.39, 1.929, 19.727], [0.43, 7.363, 19.563], [7.386, 7.57, 21.793], [0.39, 6.316, 23.377], [0.385, 7.568, 21.793], [9.138, 7.611, 23.75], [5.646, 8.406, 20.014], [2.07, 10.1, 18.215], [5.64, 10.42, 23.8], [2.231, 4.721, 18.462], [2.106, 0.96, 19.804], [0.487, 3.491, 18.177], [9.17, 3.451, 20.13], [2.135, 7.61, 23.752], [9.015, 10.018, 16.202], [2.137, 8.98, 22.278], [7.39, 6.316, 23.376], [3.882, 7.568, 21.794], [3.998, 0.633, 18.126], [0.388, 1.067, 23.375], [0.388, 10.094, 21.987], [0.367, 2.089, 19.636], [7.105, 5.814, 18.518], [9.144, 0.907, 19.824], [9.021, 4.579, 16.425], [0.384, 2.318, 21.791], [0.52, 5.955, 17.928], [2.312, 10.255, 16.229], [9.212, 4.706, 18.361], [7.564, 7.392, 19.676], [9.138, 10.42, 23.8], [3.881, 2.318, 21.791], [5.675, 4.4, 18.281], [0.39, 4.846, 21.988], [2.138, 10.419, 23.801], [2.154, 3.496, 20.165], [5.635, 2.361, 23.746], [4.257, 5.817, 18.659], [3.728, 7.436, 19.723], [2.141, 5.168, 23.802], [3.888, 1.067, 23.375], [9.135, 2.361, 23.746], [3.888, 4.845, 21.987], [5.636, 7.611, 23.749], [9.138, 3.732, 22.275], [7.45, 3.253, 18.205], [7.389, 1.068, 23.373], [3.887, 10.094, 21.987], [9.166, 8.723, 20.08], [3.77, 3.275, 18.172], [5.637, 8.982, 22.276], [3.888, 1.981, 19.701], [7.383, 2.32, 21.79], [5.618, 3.454, 20.116], [9.189, 9.969, 18.215], [9.139, 5.17, 23.8], [9.25, 6.224, 19.785], [7.389, 4.847, 21.985], [3.687, 8.609, 18.149], [2.042, 8.371, 13.902], [0.473, 5.184, 15.386], [4.248, 1.373, 15.843], [8.285, 2.076, 16.299], [5.486, 9.611, 16.338], [6.3, 2.497, 10.854], [5.075, 6.377, 15.239], [7.32, 0.61, 18.082], [1.244, 0.438, 11.165], [7.27, 8.086, 15.618], [5.379, 3.983, 16.305], [3.581, 8.124, 15.811], [0.314, 0.782, 17.985], [0.423, 10.024, 14.857], [8.979, 7.5, 13.716]]}, "structure_after_r2SCAN": {"cell_angstrom": [10.5, 10.5, 29.0], "elements": "Si O O Si Si O O O O Si O O O Si O Si O Si O O O O Si O Si Si Si Si O O Si O O O Si Si Si Si O O O O Si O O O Si O O O O O O O O Si O O O O O O O O O Si O Si O Si O Si O O O Hf O O Hf O Hf Hf Hf O O Hf Hf O Hf O O O Hf O Hf O O O O O Hf Hf O O Hf O Hf O O O O O O Hf Hf O O Hf O O O O O Hf O Hf O O O Hf O Hf O O O Hf Hf O O Hf O O O O O Sr Sr Sr O Li O O Li Sr O Sr O Sr O", "tags": "011110101110101011011100011100110011010010000101001111111101111000100001212211212121211222211211112122212211112111122122121122222212211212112121111111111111111", "positions_angstrom": [[6.169, 8.598, 8.579], [10.182, 1.103, 12.216], [9.91, 3.168, 9.828], [8.832, 0.428, 11.539], [7.211, 1.92, 13.503], [3.147, 6.063, 6.82], [1.675, 3.965, 11.148], [7.966, 6.501, 6.077], [5.544, 8.113, 9.998], [8.237, 7.869, 12.337], [6.619, 1.092, 14.678], [3.481, 0.656, 8.24], [7.532, 1.272, 11.992], [1.668, 5.991, 7.51], [6.621, 7.892, 12.559], [1.436, 3.488, 6.211], [2.692, 1.533, 11.127], [10.151, 2.428, 13.274], [7.749, 8.847, 8.771], [4.126, 3.757, 14.375], [5.006, 1.181, 10.276], [1.632, 7.48, 11.522], [9.06, 3.06, 6.557], [9.16, 4.525, 7.201], [2.323, 1.757, 8.428], [0.097, 4.18, 10.927], [4.675, 3.071, 13.058], [0.865, 7.049, 10.208], [2.502, 4.258, 5.198], [5.231, 5.897, 5.42], [8.854, 7.872, 9.482], [9.992, 3.785, 12.372], [0.892, 1.212, 8.949], [1.892, 6.64, 8.99], [5.402, 8.347, 11.62], [4.727, 4.573, 15.763], [6.396, 6.218, 6.564], [4.009, 0.506, 11.666], [6.425, 4.864, 7.501], [9.197, 1.808, 7.59], [6.301, 3.164, 12.923], [5.918, 7.503, 7.42], [6.14, 3.351, 6.924], [2.119, 2.193, 6.875], [5.834, 2.175, 7.994], [3.025, 3.047, 9.156], [3.899, 4.96, 5.848], [5.223, 9.915, 11.914], [10.445, 3.09, 5.616], [4.702, 3.563, 6.175], [2.765, 9.83, 11.843], [4.287, 1.484, 12.998], [10.468, 5.719, 10.524], [0.8, 2.265, 14.33], [4.104, 7.559, 12.161], [2.942, 3.095, 10.768], [4.199, 3.681, 11.602], [9.012, 0.655, 9.939], [7.493, 2.953, 6.042], [3.314, 4.647, 16.619], [8.291, 7.205, 10.83], [10.4, 8.339, 9.823], [8.693, 2.378, 13.991], [9.209, 6.753, 8.408], [0.376, 6.528, 6.59], [5.028, 0.92, 8.658], [8.736, 9.423, 11.971], [9.854, 1.72, 9.073], [5.696, 10.062, 8.158], [9.309, 6.097, 6.96], [1.32, 4.409, 7.571], [2.676, 8.276, 12.469], [7.899, 9.527, 22.165], [8.01, 7.998, 18.214], [2.646, 1.792, 23.931], [6.15, 3.163, 22.456], [2.586, 5.663, 20.066], [0.917, 8.18, 18.238], [4.401, 5.747, 23.558], [2.604, 8.2, 20.296], [2.649, 3.162, 22.458], [6.17, 9.316, 18.482], [9.648, 8.413, 22.458], [6.17, 0.265, 20.176], [6.152, 4.602, 23.982], [7.886, 1.37, 19.914], [0.909, 6.815, 19.746], [7.898, 7.001, 21.974], [0.901, 5.748, 23.558], [0.896, 7.0, 21.974], [9.649, 7.043, 23.932], [6.145, 7.855, 20.166], [2.58, 9.539, 18.445], [6.151, 9.852, 23.981], [2.736, 4.177, 18.694], [2.6, 0.401, 20.001], [1.034, 2.933, 18.322], [9.678, 2.892, 20.28], [2.646, 7.042, 23.934], [9.476, 9.619, 16.358], [2.648, 8.412, 22.46], [7.901, 5.748, 23.558], [4.394, 7.0, 21.975], [4.503, 0.036, 18.391], [0.899, 0.499, 23.556], [0.899, 9.526, 22.168], [0.882, 1.539, 19.802], [7.616, 5.243, 18.726], [9.658, 0.356, 19.98], [9.482, 3.938, 16.63], [0.895, 1.75, 21.972], [0.965, 5.384, 18.152], [2.853, 9.888, 16.457], [9.672, 4.152, 18.573], [8.069, 6.853, 19.854], [9.649, 9.851, 23.982], [4.393, 1.75, 21.972], [6.166, 3.851, 18.466], [0.901, 4.277, 22.169], [2.65, 9.851, 23.982], [2.675, 2.926, 20.345], [6.146, 1.793, 23.927], [4.78, 5.227, 18.94], [4.231, 6.903, 19.881], [2.652, 4.6, 23.983], [4.4, 0.499, 23.556], [9.646, 1.793, 23.928], [4.4, 4.276, 22.168], [6.147, 7.043, 23.93], [9.65, 3.164, 22.456], [7.901, 2.683, 18.372], [7.9, 0.5, 23.555], [4.398, 9.526, 22.168], [9.66, 8.177, 20.247], [4.296, 2.676, 18.335], [6.149, 8.414, 22.457], [4.405, 1.416, 19.914], [7.895, 1.752, 21.971], [6.121, 2.885, 20.293], [9.69, 9.457, 18.383], [9.65, 4.602, 23.982], [9.735, 5.674, 19.994], [7.9, 4.279, 22.166], [4.162, 8.0, 18.232], [2.269, 8.313, 13.985], [1.016, 4.401, 15.744], [4.681, 1.014, 16.204], [8.496, 1.568, 16.37], [5.998, 9.202, 16.501], [6.327, 2.412, 10.961], [5.391, 5.965, 15.401], [7.806, 0.069, 18.267], [1.28, 0.337, 11.258], [7.8, 7.738, 15.748], [5.814, 3.552, 16.432], [4.053, 7.874, 15.784], [0.843, 0.237, 18.142], [0.957, 10.076, 15.188], [8.977, 7.332, 13.593]]}, "run_times": ["melt and quench of 2 cells with the learned potential PET-MAD, 64 runs (159 atoms): 2,457 to 6,247 s each on 4 vCPUs (AMD EPYC, Intel Xeon).", "r²SCAN relaxation, 128 runs (159 atoms): 148 to 805 s each on 16 vCPUs (AMD EPYC, Intel Xeon).", "HSE06 single point, 4 runs (159 atoms): 485 to 818 s each on 16 vCPUs (AMD EPYC, Intel Xeon)."]}